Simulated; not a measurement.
{"formula": "AgGaTeSe", "space_group": "Cc", "property": "point defect", "of": {"defect": "Ni on Ga's site"}, "method": {"name": "HSE06 supercell at one k-point, with the atoms held where r²SCAN+rVV10 left them after a search in PBEsol, and corrected for its size", "program": "VASP 6.6.1, with our DFT code for the band gap and the permittivities, and pydefect 0.10.1 for the correction", "known_error": "Twelve levels of V to Ni in five semiconductors, none an oxide or halide, lay 0.2 eV too near the valence band on average and up to 0.75."}, "notes": ["Charges from +3 to −3 were calculated, in a supercell of 48 atoms whose images lie 11.2 Å apart. There, at one mean-value k-point, away from Γ, VASP relaxed 33 defect structures with PBEsol, and then, with r²SCAN+rVV10, the best at each charge that the defect held. A relaxation stops, often at its first step in the second functional, once it is predicted to gain under 4 meV more in the first or 8 meV in the second, and that gain is counted. One that runs out of steps may have up to 50 meV left. The size correction (after Kumagai and Oba) uses a static permittivity of 11.2 to 11.7 by axis.", "Where Ni has a partly filled d or f shell, its levels are less sure, since its structures and spins come from semilocal functionals, and a hybrid too can misplace such a shell.", "Only the nearest neighbours are listed, so longer bonds may be left out.", "The remaining notes are on the crystal's structure and ground state.", "r²SCAN+rVV10 puts Cu's and Ag's filled d levels too high, so such a compound's gap is typically 0.6 to 1.1 eV too narrow, and can close."], "structure": {"cell": {"a": 8.706, "b": 8.704, "c": 7.113, "beta": 126.12}, "sites": [["Ag", "4a", 0, 0.135, 0], ["Ga", "4a", 0.0229, 0.3848, 0.4991], ["Te", "4a", 0.152, 0.1351, 0.7505], ["Se", "4a", 0.1268, 0.3899, 0.2485]], "relaxed_in": "r²SCAN+rVV10", "starting_structure": "a calculated one from the Open Quantum Materials Database"}, "values": {"host_band_gap_eV": 1.29, "stable_charges": [0, -1], "transition_levels": [{"charges": "0/-1", "above_valence_band_eV": 0.1, "below_conduction_band_eV": 1.2}]}, "ground_state": {"method": "r²SCAN+rVV10", "program": "our DFT code", "energy_above_hull_meV_per_atom": 12, "magnetic_order": "none"}, "notes_on_the_results": {"notes": ["VASP then ran HSE06 on five of the defect's structures and on the perfect cell, with the atoms held. Those are the states that were stable in r²SCAN or might become so, with any other spin that lay lowest in PBEsol but that neither of the two could hold, and the hybrid hasn't tested any other charge. The valence-band top is the perfect cell's highest level, moved by r²SCAN's step from its k-point to the true top, and the gap of 1.3 eV is HSE06's by our DFT code. These values leave out spin–orbit coupling, which narrows the ground state's gap by 0.09 eV.", "As the Fermi level rises through the gap, the defect's charge goes from 0 to −1. (0/−1) lies 0.10 eV above the valence-band top and 1.20 eV below the conduction-band bottom. No positive state was found to be stable in the gap (though the crossing (+1/0) lies only 0.28 eV inside the valence band).", "Counting from the valence-band top, the study from r²SCAN+rVV10's energies, in the same gap, has (0/−1) at 0.48 eV.", "At a charge of −1, with two unpaired electrons and 81% of the atoms' spin on one Ni, it has 2 Se at 2.35 Å and 2 Te at 2.56 Å, where Ga had 2 Se at 2.43 Å and 2 Te at 2.61 Å. At a charge of 0, with three unpaired electrons and 58% of the atoms' spin on one Ni, it has 2 Se at 2.34 Å and 2 Te at 2.53 Å, where Ga had 2 Se at 2.43 Å and 2 Te at 2.61 Å."]}, "run_times": {"this_property": ["Our DFT code, r²SCAN single point, 2 runs (8 atoms): 15 s (48 k-points) and 31 s (180 k-points) on 4 vCPUs (AMD EPYC).", "Our DFT code, r²SCAN single point with band energies (8 atoms, 5×5×5 k-mesh, bands at 171 k-points): 18 s on 16 vCPUs (AMD EPYC).", "Our DFT code, r²SCAN single point with band energies, 2 runs (8 atoms): 15 s (80 k-points, bands at 4 k-points) and 20 s (5×5×5 k-mesh, bands at 5 k-points) on 4 vCPUs (AMD EPYC).", "Our DFT code, HSE06 single point with band energies (8 atoms, 75 k-points, bands at 1 k-point): 1.8 min on 16 vCPUs (AMD EPYC).", "Our DFT code, HSE06 single point (8 atoms, 75 k-points): 94 s on 16 vCPUs (AMD EPYC).", "Our DFT code, r²SCAN DFPT Γ-point phonons, permittivity and Born charges with their ground state (8 atoms, 5×5×5 k-mesh, 294-point k-mesh for the density and further k-points of its own for the field's response): 3.2 min on 16 vCPUs (AMD EPYC).", "pydefect, finite-size charge corrections, 39 runs: 2 to 3 s each on 4 vCPUs, summing to 81 s.", "Its runs, timed or not, include those on the perfect crystal, and the semilocal search for the defect's structures."]}}